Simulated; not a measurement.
{"formula": "C5H13NO", "space_group": "P2_1/c", "property": "spin–orbit splittings at the band edges", "method": {"name": "r²SCAN with spin–orbit coupling", "program": "dft", "known_error": "In our tests on 11 semiconductors with no atom heavier than tellurium, r²SCAN's split-off energies were typically 5% under the measured ones (in Carrier and Wei, arXiv:cond-mat/0403409), while its gaps are usually too narrow, and its spin splittings have had only one test against measurement (Sakano et al., arXiv:1205.3005)."}, "notes": ["The bands, and so the gap, were made self-consistent with spin–orbit coupling, with no atom moved.", "The crystal has an inversion, which with time reversal keeps every level twofold, so no band's spins are split.", "Coordinates of k are in the reciprocal axes of the conventional cell.", "The remaining notes are on the crystal's structure and ground state.", "In a crystal of molecules, the gap in r²SCAN+rVV10 was typically 35 to 45% narrower than by G₀W₀ in our tests."], "caution": "The crystal's structure or ground state is in some doubt; see the notes after the results.", "structure": {"cell": {"a": 12.537, "b": 4.41, "c": 10.895, "beta": 100.79}, "sites": [["C", "4e", 0.0974, 0.1138, 0.4108], ["C", "4e", 0.1384, 0.1296, 0.2847], ["C", "4e", 0.1939, 0.5023, 0.0076], ["C", "4e", 0.2579, 0.0317, 0.3142], ["C", "4e", 0.266, 0.6682, 0.9302], ["H", "4e", 0.029, 0.5425, 0.9029], ["H", "4e", 0.0684, 0.1666, 0.9377], ["H", "4e", 0.0913, 0.5255, 0.7171], ["H", "4e", 0.1284, 0.1449, 0.7429], ["H", "4e", 0.1693, 0.6479, 0.0785], ["H", "4e", 0.2405, 0.1863, 0.5567], ["H", "4e", 0.2291, 0.6122, 0.4015], ["H", "4e", 0.2847, 0.5859, 0.7371], ["H", "4e", 0.312, 0.2274, 0.3375], ["H", "4e", 0.3845, 0.6047, 0.5546], ["H", "4e", 0.4078, 0.5349, 0.0409], ["H", "4e", 0.4613, 0.7139, 0.3828], ["H", "4e", 0.495, 0.1319, 0.7304], ["O", "4e", 0.4854, 0.1896, 0.1749], ["N", "4e", 0.3783, 0.723, 0.9914]], "relaxed_in": "r²SCAN+rVV10", "starting_structure": "a measured one from the Crystallography Open Database"}, "values": {"r²SCAN_gap_without_the_coupling_eV": 5.51, "r²SCAN_gap_with_the_coupling_eV": 5.51, "valence_top_at": "zone-boundary point k = (0.5, 0, 0)", "conduction_bottom_at": "Γ", "valence_spin_splitting_meV": 0, "valence_spin_splitting_coefficient_α_eV_Å": 0, "conduction_spin_splitting_meV": 0, "conduction_spin_splitting_coefficient_α_eV_Å": 0}, "ground_state": {"method": "r²SCAN+rVV10", "program": "dft", "energy_above_hull_meV_per_atom": 62, "magnetic_order": "none"}, "notes_on_the_results": {"notes": ["Without the coupling, neither edge is a threefold level that lies clear of the other bands, so no split-off energy is given.", "The remaining notes are on the crystal's structure and ground state.", "Its volume ends 10% smaller and its cell's b ends 6% shorter than in the measured structure from which it began. The calculation leaves out thermal and zero-point expansion.", "Learned potentials relaxed some other structures of this formula and put them higher, and DFT didn't calculate them, so one may still be lower."]}, "run_times": {"this_property": ["r²SCAN single point, 2 runs (80 atoms): 15 s (18 k-points) and 86 s (72 k-points) on 4 vCPUs (Intel Xeon).", "r²SCAN single point with band energies (80 atoms, 18 k-points, bands at 54 k-points): 3 s on one H100 GPU.", "r²SCAN single point with band energies, 2 runs (80 atoms, 18 k-points): 31 s (bands at 10 k-points) and 38 s (bands at 21 k-points) on 4 vCPUs (Intel Xeon).", "r²SCAN+SOC single point with band energies (80 atoms, 18 k-points, with a search for the band edges over many further k-points): 26 s on 16 vCPUs (Intel Xeon).", "Together these used 18 vCPU-minutes and 3 s of an H100."]}}